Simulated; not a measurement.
{"formula": "Ta2Sn", "space_group": "I4/mmm", "property": "relaxed structure and formation energy", "method": {"name": "r²SCAN", "program": "our DFT code", "known_error": "On alloys and other crystals with few anions or none in our tests, it missed measured formation enthalpies by 0.05 eV per atom and volumes by 1.5% on average. Its competing phases and elements may have used any of our builds. Put on one zero, their energies agreed within 0.13 meV per atom in nine of ten, but about one magnetic run in fifty ended in another state."}, "notes": ["A learned potential took the relaxation's first steps, and DFT finished it. No distortion of lower symmetry was looked for, except any that an order of spins or orbitals brings, so the crystal may be unstable against one.", "The values with spin–orbit coupling rest on a further run, with no atom moved. All the others leave it out. In our tests on six compounds, our DFT code and VASP differed by 0.01 eV per atom on average in the coupling's effect on the formation energy.", "The hull is built from a list of measured and predicted phases of these elements, in the same method. Most of those were relaxed by a learned potential and then loosely by DFT, which in a few left the potential's cell as it was.", "In our tests the cohesive energies of 22 transition metals missed by 0.4 eV per atom on average, and a compound carries its elements' errors in proportion.", "The states at the Fermi level are averaged over about 0.1 eV.", "The formation energy is relative to bcc Ta and grey Sn.", "Our list of phases has no other structure of this formula, so none was compared.", "r²SCAN puts grey tin, the reference for Sn, about 0.1 eV per atom too far below white tin, the metal (against the real difference in Mehl et al., arXiv:2010.07168). So a metal's formation energy can be about 0.1 eV too high for each Sn atom, as our fit to measured intermetallics also finds, with a wide scatter. That changes its energy above the hull only where elemental Sn is a competing phase."], "values": {"formation_energy_eV_per_atom": -0.034, "energy_above_hull_meV_per_atom": 41, "cohesive_energy_eV_per_atom": 6.43, "band_gap_eV": 0.0, "states_at_fermi_level_per_eV_per_atom": 0.37, "unenhanced_sommerfeld_coefficient_mJ_per_K2_per_mol_of_atoms": 0.88, "density_g_per_cm3": 14.03, "volume_Å3_per_atom": 18.97, "magnetic_order": "none", "formation_energy_with_spin_orbit_eV_per_atom": -0.045, "band_gap_with_spin_orbit_eV": 0.0, "states_at_fermi_level_with_spin_orbit_per_eV_per_atom": 0.4, "dimensions_of_bonding": 3, "is_polar": false, "nearest_neighbours_Å": {"Ta–Ta": 2.87, "Ta–Sn": 2.96}, "neighbours": {"Ta": "9 Ta (4 at 2.87, 1 at 3.14 and 4 at 3.54 Å) and 5 Sn at 2.96 Å", "Sn": "10 Ta at 2.96 Å"}, "shortest_distances_of_other_pairs_Å": {"Sn–Sn": 3.54}, "lowest_mixture_of_other_formulas": [{"formula": "Ta13Sn3", "space_group": "Pmmm", "share_of_atoms": 0.821, "formation_energy_eV_per_atom": -0.091, "structure_is_from": "our own calculations"}, {"formula": "Sn", "share_of_atoms": 0.179}], "energy_above_that_mixture_meV_per_atom": 41}, "structure": {"cell": {"a": 3.544, "c": 9.063}, "sites": [["Ta", "4e", 0, 0, 0.3267], ["Sn", "2a", 0, 0, 0]], "relaxed_in": "r²SCAN", "before_relaxation": {"source": "a calculated one from the Alexandria database", "space_group": "I4/mmm", "cell": {"a": 3.557, "c": 9.136}, "sites": [["Ta", "4e", 0, 0, 0.3261], ["Sn", "2a", 0, 0, 0]]}}, "notes_on_the_results": {"notes": ["The relaxed crystal is itself among the listed phases, one from Alexandria.", "No lower state came from starting with parallel spins."]}, "run_times": {"relaxation_and_ground_state": ["The learned potential PET-MAD, first guess at the structure, which DFT may not use (3 atoms): 13 s on 4 vCPUs (AMD EPYC).", "Our DFT code, r²SCAN single point, 4 runs (3 atoms): from 5 s (147 k-points, spin-polarised) to 6 s (576 k-points, spin-polarised, light settings) on 4 vCPUs (AMD EPYC), summing to 22 s.", "Our DFT code, r²SCAN relaxation (3 atoms, 800 k-points, 5 steps): 9 s on 4 vCPUs (AMD EPYC).", "Our DFT code, r²SCAN relaxation (3 atoms, 4,000 k-points, 6 steps): 13 s on 16 vCPUs (AMD EPYC).", "Our DFT code, r²SCAN single point with band energies (3 atoms, 864 k-points, bands at 348 k-points): 11 s on 4 vCPUs (AMD EPYC).", "Our DFT code, r²SCAN single point with density of states (3 atoms, 3,087 k-points): 13 s on 4 vCPUs (AMD EPYC).", "Our DFT code, r²SCAN+SOC single point with density of states (3 atoms, 3,087 k-points): 22 s on 16 vCPUs (AMD EPYC).", "Together these used 14 vCPU-minutes."]}}